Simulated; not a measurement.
{"reaction": "GaCl(NH2)2 → Ga(NH2)2 + Cl", "what": "Loss of Cl from diamidochlorogallium as a radical, in the gas", "ligands": {"NH2": "amido"}, "about": "Each species is calculated as one uncharged molecule in vacuum, in its lowest form found, whatever its form in a real solid, liquid or vapour. Molecules are chosen to fill series, and some have never been made.", "series": ["Loss of Cl from MCl(NH2)2 as a radical, in the gas", "Loss of X from Ga(NH2)2X as a radical, in the gas", "Loss of Cl from GaClZ2 as a radical, in the gas", "Loss of Cl from GaClₙ(NH2)₃₋ₙ as a radical, in the gas"], "method": {"program": "The DFT code, in Gaussian basis sets, with all electrons and scalar relativity (X2C).", "structures": "Shapes, conformers and spins were searched with the learned potential OrbMol-v2. The lowest few of each spin were then relaxed in PBE0-D3(BJ), which also gave the harmonic vibrations. That used x2c-TZVPPall on C and H, and the energies' basis on other atoms.", "energies": "Single points on those structures, each with a search for lower electronic states, in x2c-TZVPPall (quadruple zeta from K on) with added diffuse functions, and with no counterpoise correction. Open shells are unrestricted, and so is a singlet where that lowers it. Each species has the spin that is lowest in ωB97M-V, which is the main method. ωB97M(2) is a double hybrid.", "CCSD(T)": "On restricted Hartree–Fock orbitals, in x2c-TZVPPall, plus MP2's change on going to x2c-QZVPPall with added diffuse functions. Hf to Hg instead have cc-pwCVTZ-PP and cc-pwCVQZ-PP, with core potentials. The valence is correlated, with any shells just under it, and the rest is frozen. It isn't extrapolated to a complete basis.", "thermal_terms": "An ideal gas at 1 bar, of rigid rotors with PBE0-D3(BJ)'s unscaled harmonic vibrations. The entropy of modes under about 100 cm⁻¹ is damped by Grimme's formula. Only one conformer counts, so entropies and free energies of floppy molecules are rough. All the methods share these terms, and the spin–orbit shift.", "charges_and_bond_orders": "Intrinsic charges and spin populations come from the DFT code's own form of intrinsic atomic orbitals, and bond orders are Wiberg–Mayer indices in similar orbitals.", "spin_orbit_coupling": "Only degenerate radicals' first-order lowering is counted, from their PBE0 orbitals, or for a free atom from the DFT code's built-in PBE atom."}, "check_against_measurements": "This reaction counts as unchecked, as the check had too few cases like it. On 36 measured main-group bond enthalpies (nearly all to H, halogens or alkyls, and none of them to Ga or In), ωB97M-V is off by a mean of 10 kJ/mol (3.1%), and passes the marks that were set beforehand.", "check_of_the_search": "Of 139 random reactions that were searched again, with 2.5 times the effort and other random starts, 0 of 263 species and 2 of 32 saddles came out over 4 kJ/mol lower. The largest fall in a barrier was 41 kJ/mol (13%). The reaction enthalpies moved by a mean of 0.1 kJ/mol (0.04%). That leaves out 1 whose repeat hadn't ended.", "products_less_reactants": {"enthalpy_at_298_K_kJ_per_mol": {"ωB97M-V": 444.4, "PBE0-D3(BJ)": 438.3, "r²SCAN-D4": 436.8, "ωB97M(2)": 444.3, "CCSD(T)": 442.9}, "agreement": "The 5 values agree on its sign. They span 8 kJ/mol, or 2% of ωB97M-V's.", "its_parts_kJ_per_mol": {"ωB97M-V electronic energy": 452.1, "spin–orbit shift": -3.7, "PBE0-D3(BJ) zero-point energy": -6.0, "heating to 298 K": 1.9}, "PBE0-D3(BJ)_entropy_at_298_K_J_per_mol_K": 128, "ωB97M-V_Gibbs_energy_at_1_bar_kJ_per_mol": {"298 K": 406, "500 K": 380, "700 K": 354}, "D3(BJ)_dispersion's_part_of_PBE0's_value_kJ_per_mol": 4.1}, "the_broken_bond_in_PBE0-D3(BJ)": {"ligand": "Cl", "distances_Å": {"Ga–Cl": 2.136}, "bond_order": 0.94, "relaxed_force_constant_N_per_m": 236, "ligand's_intrinsic_charge_e": -0.35, "ligand's_Bader_charge_e": -0.62, "electronic_energy_to_part_the_unrelaxed_fragments_kJ_per_mol": 453, "their_relaxation_afterwards_kJ_per_mol": {"the rest": -8, "the ligand": 0}}, "ceilings_on_the_rate": {"method": "A rough ceiling, as no path was searched: the equilibrium constant, times the rate at which the two products would rejoin if every collision of hard spheres 5 Å across did so, and at most kT/h. A barrier to rejoining, a change of spin or the need to line up makes the real rate lower, perhaps by powers of ten. It's the forward rate alone, in the high-pressure limit, so a small molecule at a reactor's pressure can be far slower, and a surface far faster. The rates aren't checked against measurements, and an error of 10 kJ/mol changes one 8-fold at 300 °C. The methods share their entropies, whose error can be tenfold too, and isn't in the spread.", "200 °C": {"log10_of_the_rate_per_s": {"ωB97M-V": -32.5, "PBE0-D3(BJ)": -31.8, "r²SCAN-D4": -31.6, "ωB97M(2)": -32.5, "CCSD(T)": -32.3}, "spread_across_methods_in_powers_of_ten": 0.8, "in_ωB97M-V": {"set_by": "the products' parting", "ΔH_kJ_per_mol": 444, "log10_of_the_prefactor_of_exp(−ΔH/RT)_per_s": 16.6}}, "300 °C": {"log10_of_the_rate_per_s": {"ωB97M-V": -23.9, "PBE0-D3(BJ)": -23.4, "r²SCAN-D4": -23.2, "ωB97M(2)": -23.9, "CCSD(T)": -23.8}, "spread_across_methods_in_powers_of_ten": 0.7, "in_ωB97M-V": {"set_by": "the products' parting", "ΔH_kJ_per_mol": 444, "log10_of_the_prefactor_of_exp(−ΔH/RT)_per_s": 16.6}}, "400 °C": {"log10_of_the_rate_per_s": {"ωB97M-V": -17.9, "PBE0-D3(BJ)": -17.5, "r²SCAN-D4": -17.4, "ωB97M(2)": -17.9, "CCSD(T)": -17.8}, "spread_across_methods_in_powers_of_ten": 0.6, "in_ωB97M-V": {"set_by": "the products' parting", "ΔH_kJ_per_mol": 444, "log10_of_the_prefactor_of_exp(−ΔH/RT)_per_s": 16.5}}}, "species": [{"species": "GaCl(NH2)2", "name": "diamidochlorogallium", "formula": "H4ClGaN2", "spin": "singlet", "starts_relaxed": {"by the learned potential": 32, "by DFT, until clearly higher": 3}, "in_PBE0-D3(BJ)": {"bonds_to_the_centre": [{"ligand": "Cl", "count": 1, "distances_Å": {"Ga–Cl": 2.136}, "bond_order": 0.94, "relaxed_force_constant_N_per_m": 236, "ligand's_intrinsic_charge_e": -0.35}, {"ligand": "NH2", "count": 2, "distances_Å": {"Ga–N": 1.798}, "bond_order": 0.98, "relaxed_force_constant_N_per_m": 318, "ligand's_intrinsic_charge_e": -0.32}], "angles_degrees": {"Cl–Ga–N": [117], "N–Ga–N": [126]}, "centre's_charge_e": {"intrinsic": 0.99, "Bader": 1.67}, "dipole_moment_D": 2.93, "highest_filled_level_eV": -7.42, "orbital_gap_eV": 6.54, "zero_point_energy_kJ_per_mol": 136.9, "entropy_at_298_K_J_per_mol_K": 346, "strongest_harmonic_infrared_bands_[cm⁻¹,km/mol]": [[289, 250], [411, 54], [759, 69], [820, 81], [3723, 63]], "atoms_Å": "Ga 0.000 0.000 0.000; Cl -1.631 1.005 0.945; N 1.112 1.005 -0.991; H 2.017 0.668 -1.273; H 1.109 2.005 -0.879; N 0.028 -1.793 0.115; H -0.542 -2.255 0.803; H 0.856 -2.325 -0.095"}}, {"species": "Ga(NH2)2", "name": "diamidogallium", "formula": "H4GaN2", "spin": "doublet", "⟨S²⟩_in_ωB97M-V": 0.753, "starts_relaxed": {"by the learned potential": 32, "by DFT, until clearly higher": 3}, "in_PBE0-D3(BJ)": {"bonds_to_the_centre": [{"ligand": "NH2", "count": 2, "distances_Å": {"Ga–N": 1.844}, "bond_order": 1.04, "relaxed_force_constant_N_per_m": 245, "ligand's_intrinsic_charge_e": -0.33}], "angles_degrees": {"N–Ga–N": [115]}, "centre's_charge_e": {"intrinsic": 0.66, "Bader": 1.06}, "centre's_intrinsic_spin_population": 0.74, "dipole_moment_D": 0.02, "highest_filled_level_eV": -5.64, "orbital_gap_eV": 3.11, "zero_point_energy_kJ_per_mol": 130.9, "entropy_at_298_K_J_per_mol_K": 310, "strongest_harmonic_infrared_bands_[cm⁻¹,km/mol]": [[408, 182], [448, 52], [662, 91], [1546, 53], [3669, 36]], "atoms_Å": "Ga 0.000 0.000 0.000; N 1.071 1.137 -0.980; H 1.851 0.741 -1.481; H 0.593 1.800 -1.578; N -1.527 0.779 0.677; H -2.089 0.245 1.322; H -1.434 1.726 1.023"}}, {"species": "Cl", "name": "chlorine atom", "formula": "Cl", "smiles": "[Cl]", "spin": "doublet", "⟨S²⟩_in_ωB97M-V": 0.752}], "run_times": ["search over shapes, conformers and spins, with the learned potential OrbMol-v2, 2 runs (7 to 8 atoms): 40 to 60 s each on 4 vCPUs (AMD EPYC).", "PBE0-D3(BJ) relaxations and vibrations, in the DFT code, 3 runs (1 to 8 atoms): 5 to 311 s each on 4 vCPUs (AMD EPYC, Intel Xeon).", "single points in four functionals, with PBE0's charges and bond orders, in the DFT code, 3 runs (1 to 8 atoms): 7 to 86 s each on 4 vCPUs (AMD EPYC, Intel Xeon).", "CCSD(T) in a triple-zeta basis, and MP2 in a quadruple-zeta one, in the DFT code, 2 runs (7 to 8 atoms): 28 to 31 s each on 8 vCPUs (AMD EPYC, Intel Xeon).", "CCSD(T) in a triple-zeta basis, and MP2 in a quadruple-zeta one, in the DFT code (1 atoms): 4 s on 4 vCPUs (AMD EPYC).", "PBE0-D3(BJ) single points of the two unrelaxed fragments, in the DFT code (7 atoms): 8 s on 4 vCPUs (AMD EPYC)."]}